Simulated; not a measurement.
{"formula": "CsBeCl3", "space_group": "C2/m", "property": "lattice thermal conductivity", "of": {"temperature_K": 300}, "method": {"name": "the phonons' Boltzmann equation with three-phonon, four-phonon and isotope scattering, and wave-like tunnelling between branches, on forces from r²SCAN+rVV10", "program": "The DFT code, phono3py 4.13 and FourPhonon 1.3, with our own scripts for the force constants", "known_error": "In our test of r²SCAN near 300 K on 7 crystals with such strongly damped phonons, it was typically a factor of 1.4 from the measured value, and mostly too low."}, "notes": ["The crystal is taken as perfectly ordered, and any mixing of its elements on one kind of site, as in a solid solution, would usually lower the conductivity, and greatly if their masses differ widely.", "The conductivity is a mean over directions, for the perfect lattice as it is at 0 K, whether or not that survives to this temperature.", "The force constants were fitted to the forces in 142 randomly displaced supercells, with Born charges found by perturbation theory with r²SCAN.", "The strongest bonds set the cubic forces' share, which says little of a loosely held atom.", "The carriers' medians are weighted by the heat that each mode carries, and that of the free path needn't be the product of the other two. These medians follow whichever modes still carry the heat, so more scattering can raise them.", "Branches are counted from the lowest at each wavevector.", "The phonons' mesh has 770 wavevectors, and a listed mode's share of the heat is that of all its equivalent wavevectors together. The modes nearest Γ also stand for the longer waves that the mesh misses, so their shares, and those of the lowest frequencies, depend on the mesh. The four-phonon rates are sampled at random, so the lifetime and share of a mode that is scattered mostly that way can be far off.", "Tunnelling between branches is in the conductivity, and is left out of the shares of the heat and of the medians.", "An element's sites are numbered in the order in which the structure lists them.", "Wavevectors q are in the reciprocal axes of the conventional cell.", "The remaining notes are on the crystal's structure and ground state.", "The gap of a halide in r²SCAN+rVV10 is typically 25 to 35% too narrow, by our tests."], "caution": "Some of these results are doubtful; see the notes after them.", "values": {"conductivity_W_per_m_K": 0.59, "conductivity_by_axis_W_per_m_K": {"a": 0.58, "b": 0.72, "c": 0.49}, "principal_conductivities_W_per_m_K": [0.42, 0.64, 0.72], "isotopically_pure_conductivity_W_per_m_K": 0.6, "conductivity_in_100_nm_grains_W_per_m_K": 0.5, "conductivity_by_axis_within_one_100_nm_grain_W_per_m_K": {"a": 0.5, "b": 0.59, "c": 0.42}, "frequency_below_which_heat_is_carried_in_100_nm_grains_cm-1": {"50%": 30, "90%": 104}, "percent_of_heat_by_the_lowest_three_branches_in_100_nm_grains": 74, "lattice_thermal_diffusivity_mm2_per_s": 0.44, "isochoric_heat_capacity_MJ_per_m3_K": 1.34, "heat_carriers": {"median_free_path_nm": 11, "median_speed_km_per_s": 1.5, "median_lifetime_ps": 6.9, "percent_of_heat_capacity_that_carries_half_the_heat": 0.89}, "frequency_below_which_heat_is_carried_cm-1": {"50%": 26, "90%": 80}, "percent_of_heat_by_frequency_cm-1": {"0 to 100": 92, "100 to 200": 2, "200 to 300": 0, "300 to 400": 0, "400 to 500": 0, "500 to 600": 3, "over 600": 4}, "percent_of_heat_by_branch": {"1": 26, "2": 23, "3": 29, "4": 4, "5": 2, "6": 3, "7 to 30": 12}, "modes_that_carry_the_most_heat": [{"branch": 3, "at": "q = (0, 1/7, 0)", "equivalent_wavevectors": 2, "frequency_cm-1": 17, "speed_km_per_s": 3.1, "lifetime_ps": 42, "percent_of_heat": 5.7}, {"branch": 3, "at": "q = (1/5, 0, 0)", "equivalent_wavevectors": 2, "frequency_cm-1": 17, "speed_km_per_s": 2.8, "lifetime_ps": 23, "percent_of_heat": 3.0}, {"branch": 3, "at": "q = (0, 1/7, 1/11)", "equivalent_wavevectors": 4, "frequency_cm-1": 23, "speed_km_per_s": 2.9, "lifetime_ps": 12, "percent_of_heat": 2.5}, {"branch": 3, "at": "q = (0, 0, 1/11)", "equivalent_wavevectors": 2, "frequency_cm-1": 15, "speed_km_per_s": 2.8, "lifetime_ps": 23, "percent_of_heat": 2.5}, {"branch": 3, "at": "q = (1/5, 1/7, 0)", "equivalent_wavevectors": 4, "frequency_cm-1": 26, "speed_km_per_s": 3.1, "lifetime_ps": 7.2, "percent_of_heat": 1.8}, {"branch": 1, "at": "q = (0, 1/7, 1/11)", "equivalent_wavevectors": 4, "frequency_cm-1": 11, "speed_km_per_s": 1.4, "lifetime_ps": 34, "percent_of_heat": 1.6}, {"branch": 1, "at": "q = (0, 0, 1/11)", "equivalent_wavevectors": 2, "frequency_cm-1": 8, "speed_km_per_s": 1.6, "lifetime_ps": 45, "percent_of_heat": 1.6}, {"branch": 3, "at": "q = (1/5, 0, 1/11)", "equivalent_wavevectors": 2, "frequency_cm-1": 23, "speed_km_per_s": 2.8, "lifetime_ps": 15, "percent_of_heat": 1.6}], "heat_capacity_weighted_anharmonic_linewidth_percent_of_frequency": 5.9, "cubic_forces_at_classical_thermal_displacements_percent_of_harmonic": 22, "four_phonon_percent_of_heat_carrying_phonons_scattering": 19, "tunnelling_percent_of_conductivity": 18}, "structure": {"cell": {"a": 11.082, "b": 8.97, "c": 5.521, "beta": 89.58}, "sites": [["Cs", "4i", 0.1764, 0, 0.7124], ["Be", "4g", 0, 0.3457, 0], ["Cl", "4i", 0.3976, 0, 0.1962], ["Cl", "8j", 0.1021, 0.2233, 0.2152]], "relaxed_in": "r²SCAN+rVV10", "starting_structure": "a calculated one from the Open Quantum Materials Database"}, "ground_state": {"method": "r²SCAN+rVV10", "program": "dft", "energy_above_hull_meV_per_atom": 0, "magnetic_order": "none"}, "notes_on_the_results": {"notes": ["The direction of the lowest principal value lies 33° from c.", "The conductivity would be 25% higher without four-phonon scattering, and 1% lower in the relaxation-time approximation.", "Our own correction for the longest sound waves, which phono3py's mesh samples poorly, gives 12% of the conductivity.", "The grains' walls are taken to scatter every phonon. The conductivity in grains includes 0.11 W/(m K) of tunnelling, which was calculated again with the walls' scattering added to the modes' widths. The values by axis within one grain include tunnelling.", "Tunnelling isn't calculated again for the mean values without four-phonon scattering and with one isotope of each element, but is held at 0.11 W/(m K).", "By the fitted force constants, the lowest optical mode at Γ is 39 cm⁻¹, with 61% of its kinetic energy on Cs and 37% on Cl (31% on Cl2); and the lowest mode of the waves that double the cell, at q = (1/2, 1/2, 0), is 29 cm⁻¹, with 66% of its kinetic energy on Cs and 33% on Cl (28% on Cl2). Under 40 cm⁻¹ the fit can be off by tens of cm⁻¹, and can hide a weak instability. A mode can be low because its atoms are heavy, so these shares needn't show which atom is held most loosely.", "At 300 K its phonons are strongly damped. Heat then also shifts their frequencies, which is left out, and can change the value by a third or more.", "A separate calculation of its harmonic spectrum, by frozen waves, found no imaginary mode at its own wavevectors.", "The remaining notes are on the crystal's structure and ground state.", "An estimate puts this formula's other structure higher. It rests on a stored DFT result in the DFT code's r²SCAN, shifted by a fit to the scale of the DFT code's r²SCAN+rVV10. Only the shift depends on a structure that a learned potential relaxed."]}, "run_times": {"this_property": ["Drawing of randomly displaced supercells: 1 s on 4 vCPUs (Intel Xeon).", "r²SCAN+rVV10 single point, 40 runs: from 11 s (30 atoms, 4 k-points) to 39 s (50 atoms, 2 k-points) on 4 vCPUs (Intel Xeon), summing to 11 min.", "r²SCAN+rVV10 single point, 106 runs: from 5 s (40 atoms, 4 k-points) to 20 s (50 atoms, 4 k-points) on 16 vCPUs, summing to 18 min.", "r²SCAN DFPT permittivity and Born charges with their ground state (10 atoms, 30 k-points, further k-points of its own for the field's response): 13 s on 16 vCPUs (Intel Xeon).", "phono3py and FourPhonon, phonon Boltzmann transport with three-phonon scattering and randomly sampled four-phonon processes, after a fit of force constants to given forces (10 atoms, 770 three-phonon q-points): 5.8 min on 16 vCPUs (AMD EPYC).", "Together these used 7.1 vCPU-hours."]}}